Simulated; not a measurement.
{"formula": "RhGaGe", "space_group": "F-43m", "property": "relaxed structure and formation energy", "method": {"name": "r²SCAN", "program": "dft", "known_error": "On alloys and other crystals with few anions or none in our tests, it missed measured formation enthalpies by 0.05 eV per atom and volumes by 1.5% on average. Its competing phases and elements may have used any of our builds. Put on one zero, their energies agreed within 0.13 meV per atom in nine of ten, but about one magnetic run in fifty ended in another state."}, "notes": ["A learned potential took the relaxation's first steps, and DFT finished it. No distortion of lower symmetry was looked for, except any that an order of spins or orbitals brings, so the crystal may be unstable against one.", "The hull is built from a list of measured and predicted phases of these elements, in the same method. Most of those were relaxed by a learned potential and then loosely by DFT, which in a few left the potential's cell as it was.", "In our tests the cohesive energies of 22 transition metals missed by 0.4 eV per atom on average, and a compound carries its elements' errors in proportion.", "The states at the Fermi level are averaged over about 0.1 eV.", "The formation energy is relative to fcc Rh, α-Ga and diamond Ge.", "Our list of phases has no other structure of this formula, so none was compared."], "structure": {"cell": {"a": 5.866}, "sites": [["Rh", "4a", 0, 0, 0], ["Ga", "4c", 0.25, 0.25, 0.25], ["Ge", "4d", 0.75, 0.75, 0.75]], "relaxed_in": "r²SCAN", "before_relaxation": {"source": "a calculated one from the Alexandria database", "space_group": "F-43m", "cell": {"a": 5.941}, "sites": [["Rh", "4a", 0, 0, 0], ["Ga", "4c", 0.25, 0.25, 0.25], ["Ge", "4d", 0.75, 0.75, 0.75]]}}, "values": {"formation_energy_eV_per_atom": -0.373, "energy_above_hull_meV_per_atom": 121, "cohesive_energy_eV_per_atom": 4.43, "band_gap_eV": 0.0, "states_at_fermi_level_per_eV_per_atom": 0.55, "unenhanced_sommerfeld_coefficient_mJ_per_K2_per_mol_of_atoms": 1.31, "density_g_per_cm3": 8.07, "volume_Å3_per_atom": 16.82, "magnetic_order": "none", "dimensions_of_bonding": 3, "is_polar": false, "nearest_neighbours_Å": {"Rh–Ga": 2.54, "Rh–Ge": 2.54}, "neighbours": {"Rh": "4 Ga at 2.54 Å and 4 Ge at 2.54 Å", "Ga": "4 Rh at 2.54 Å and 6 Ge at 2.93 Å", "Ge": "4 Rh at 2.54 Å and 6 Ga at 2.93 Å"}, "lowest_mixture_of_other_formulas": [{"formula": "Rh3Ga3Ge4", "space_group": "Im-3m", "share_of_atoms": 0.833, "formation_energy_eV_per_atom": -0.448, "structure_is_from": "our own calculations"}, {"formula": "RhGa", "space_group": "Pm-3m", "share_of_atoms": 0.167, "formation_energy_eV_per_atom": -0.727, "structure_is_from": "the Materials Project"}], "energy_above_that_mixture_meV_per_atom": 121}, "notes_on_the_results": {"notes": ["No lower state came from starting with parallel or opposed spins."]}, "run_times": {"relaxation_and_ground_state": ["The learned potential PET-MAD, first guess at the structure, which DFT may not use (3 atoms): 10 s on 4 vCPUs (Intel Xeon).", "r²SCAN single point, 8 runs: from 4 s (3 atoms, 864 k-points, light settings) to 15 s (6 atoms, 432 k-points, spin-polarised, light settings) on 4 vCPUs (Intel Xeon), summing to 62 s.", "r²SCAN relaxation, 2 runs (3 atoms, 5 steps): 7 s (9×9×9 k-mesh) and 22 s (16×16×16 k-mesh) on 4 vCPUs (Intel Xeon).", "r²SCAN single point with band energies (3 atoms, 1,024 k-points, bands at 145 k-points): 10 s on 4 vCPUs (Intel Xeon).", "Together these used 7.4 vCPU-minutes."]}}